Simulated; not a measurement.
{"formula": "LiTiBr4", "space_group": "P2/m", "property": "refractive index and optical absorption", "method": {"name": "r²SCAN+U+rVV10 by independent particles, moved to HSE06's gap, without excitons, local fields, phonons or spin–orbit coupling", "program": "dft", "known_error": "We have no test on magnets, and in our tests on 54 other crystals with direct gaps over 1.2 eV, it missed the refractive index measured below the gap by 3% on average."}, "notes": ["In a magnet one shift for all transitions is crude, and those within an ion's own shell, which colour many such crystals, are missing. Local fields would lower the index and the absorption most for light polarised perpendicular to its layers. In our tests on four layered semiconductors, that index less the one within the layers was 0.2 to 0.6 too high, so a large birefringence may be half the real one, and a small one many times too small or of the wrong sign.", "The onsets share the error of HSE06's gap. In our tests on 44 magnetic insulators of 3d metals, HSE06 missed the measured gap, mostly an edge of absorption, by 0.7 eV on average, and was usually too wide.", "The remaining notes are on the crystal's structure and ground state.", "In our tests on five chlorides and bromides, the gap in r²SCAN with a U was up to 1.5 eV too narrow.", "r²SCAN+U+rVV10 can choose the wrong magnetic order, or give one to a crystal that really has none.", "A U can give moments to a compound with one d electron that really has none, as it does the metal SrVO₃, and VO₂, whose ions really pair."], "caution": "Some of these results are doubtful; see the notes after them.", "values": {"refractive_index_at_long_wavelengths": 2.0, "electronic_permittivity": 4.01, "refractive_index_at_589_nm": 2.08, "refractive_index_at_589_nm_by_polarisation": {"at 32° from c": 1.99, "along b": 2.06, "at 32° from a": 2.19}, "birefringence_at_long_wavelengths": 0.155, "birefringence_at_589_nm": 0.199, "abbe_number": 16, "onset_of_direct_absorption_at_1_per_μm_eV": 2.95, "onset_above_band_gap_eV": 0.15, "onset_of_direct_absorption_at_10_per_μm_eV": 3.8, "direct_absorption_at_589_nm_per_μm": 0, "efficiency_of_an_ideal_solar_cell_0.5_μm_thick_by_direct_absorption_percent": 2.6}, "structure": {"cell": {"a": 6.539, "b": 3.807, "c": 6.187, "beta": 90.44}, "sites": [["Li", "1a", 0, 0, 0], ["Ti", "1e", 0.5, 0.5, 0], ["Br", "2m", 0.3403, 0, 0.2425], ["Br", "2n", 0.1829, 0.5, 0.7629]], "relaxed_in": "r²SCAN+U+rVV10 (U = 1.4 eV on Ti)", "starting_structure": "a calculated one from the Alexandria database"}, "ground_state": {"method": "r²SCAN+U+rVV10", "program": "dft", "energy_above_hull_meV_per_atom": 0, "magnetic_order": "antiferromagnetic", "kind_of_order_is_decided_in_this_method": false}, "notes_on_the_results": {"notes": ["Every transition is moved up by 0.88 eV, which makes the least direct gap 2.81 eV, as in HSE06. That is also its band gap, to within 0.02 eV.", "The transition across r²SCAN+U+rVV10's least direct gap is forbidden or nearly so: its Kane energy 2|p|²/m is under 0.01 eV. No transition at that point up to 3.0 eV higher has a mean Kane energy of 1 eV.", "Some polarisation reaches 1 per μm at 2.93 eV, but from 3.12 to 3.46 eV none does, and only at 3.72 eV do they all. The first polarisation lies at 31° from c and the last at 41° from c, 71° apart. In between, the strongest absorption falls back to 0.00 per μm, at 3.36 eV.", "Up to 10 eV, the mean ε₂, smoothed by 0.1 eV, has peaks of 2.2 at 4.0 eV, 3.8 at 4.7 eV, 3.8 at 5.7 eV and 3.8 at 6.7 eV.", "Sunlight (AM1.5G) offers 3.1 mA/cm² above the band gap of 2.80 eV, of which a film 500 nm thick on a mirror, with no reflection at its front, absorbs 1.2. With only the radiative loss of a perfect absorber with that gap, a film's efficiency would be 2.6%.", "A weaker band lies below the main absorption, and the onset at 1 per μm may be either's."]}, "run_times": {"this_property": ["HSE06 single point with band energies (12 atoms, 36 k-points, bands at 7 k-points, spin-polarised): 35 s on 16 vCPUs (Intel Xeon).", "r²SCAN+U+rVV10 single point with independent-particle optics (12 atoms, 120 k-points, 60-point k-mesh for the optics, 110 bands, k·p interpolation between the k-points, spin-polarised): 74 s on 16 vCPUs (Intel Xeon).", "r²SCAN+U+rVV10 single point with independent-particle optics (12 atoms, 120 k-points, 1 k-point for the optics, 32 empty bands, spin-polarised): 34 s on 16 vCPUs (Intel Xeon).", "Together these used 38 vCPU-minutes."]}}